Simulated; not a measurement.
{"formula": "CaNiCu", "space_group": "Cm", "property": "plasma frequency and Fermi velocity", "method": {"name": "r²SCAN", "program": "The DFT code and BoltzTraP2 26.3.1", "known_error": "In our tests on 28 metals, its plasma frequencies missed the measured ones by 13% in the median and were mostly too high, most of all in the magnets Fe and FeSn, at 1.7 and 2.6 times the measured."}, "notes": ["BoltzTraP2 interpolated the bands from 4460 irreducible k-points. The sums over the Fermi surface are at 300 K, without spin–orbit coupling. The plasma frequency is Drude's, unscreened. All electrons are taken to have one mean free path λ, which isn't calculated. Correlations that make electrons heavier are left out."], "caution": "The crystal's structure or ground state is in some doubt; see the notes after the results.", "structure": {"cell": {"a": 10.276, "b": 4.062, "c": 5.581, "beta": 110.29}, "sites": [["Ca", "2a", 0, 0, 0], ["Ca", "2a", 0.2174, 0, 0.612], ["Ni", "2a", 0.3235, 0, 0.1963], ["Ni", "2a", 0.5064, 0, 0.609], ["Cu", "2a", 0.71, 0, 0.0066], ["Cu", "2a", 0.8957, 0, 0.4268]], "relaxed_in": "r²SCAN", "starting_structure": "a calculated one from the Alexandria database"}, "values": {"plasma_frequency_eV": 3.99, "rms_fermi_velocity_1e5_m_per_s": 4.4, "resistivity_times_mean_free_path_1e-16_ohm_m2": 14.8, "lowest_plasma_frequency_eV": 2.97, "highest_plasma_frequency_eV": 4.68, "resistivity_times_mean_free_path_along_best_axis_1e-16_ohm_m2": 11.2, "resistivity_times_mean_free_path_along_worst_axis_1e-16_ohm_m2": 29.6}, "ground_state": {"method": "r²SCAN", "program": "dft", "energy_above_hull_meV_per_atom": 64, "magnetic_order": "none"}, "notes_on_the_results": {"notes": ["The plasma frequency is 4.68 eV along b, 4.12 at 28° from the normal to the ab plane and 2.97 at 5° from [10−1], with a root mean square of 3.99. On their own k-mesh, these sums have 0.57 states per eV and atom at the Fermi level.", "The resistivity times λ is 11.2 × 10⁻¹⁶ Ω m² along b, 12.6 at 28° from the normal to the ab plane and 29.6 at 5° from [10−1], with a harmonic mean of 14.8.", "The remaining notes are on the crystal's structure and ground state.", "Another structure of this formula, one from OQMD in space group Imma, lies 57 meV per atom below the crystal."]}, "run_times": {"this_property": ["r²SCAN single point with band energies (6 atoms, 420 k-points, bands at 186 k-points): 39 s on 4 vCPUs (Intel Xeon).", "r²SCAN single point with band energies, 8 runs (6 atoms, 420 k-points): from 10 s (bands at 580 k-points) to 42 s (bands at 1,487 k-points) on 16 vCPUs, summing to 3.3 min.", "BoltzTraP2, band interpolation and Boltzmann transport, 3 runs (6 atoms, 5 bands): from 6 s (186 irreducible k-points) to 11 s (1,414 irreducible k-points) on 4 vCPUs (AMD EPYC), summing to 25 s.", "BoltzTraP2, band interpolation and Boltzmann transport (6 atoms, 5 bands, 4,460 irreducible k-points): 46 s on 32 vCPUs (AMD EPYC).", "Together these used 82 vCPU-minutes."]}}